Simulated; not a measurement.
{"formula": "CaCo2ZnGe2", "space_group": "P-3m1", "property": "relaxed structure and formation energy", "method": {"name": "r²SCAN", "program": "dft", "known_error": "On magnetic metals in our tests, it missed measured formation enthalpies by 0.08 eV per atom and volumes by 2% on average. Its competing phases and elements may have used any of our builds. Put on one zero, their energies agreed within 0.13 meV per atom in nine of ten, but about one magnetic run in fifty ended in another state."}, "notes": ["A learned potential took the relaxation's first steps, and DFT finished it. No distortion of lower symmetry was looked for, except any that an order of spins or orbitals brings, so the crystal may be unstable against one.", "The hull is built from a list of measured and predicted phases of these elements, in the same method. Most of those were relaxed by a learned potential and then loosely by DFT, which in a few left the potential's cell as it was.", "In our tests the cohesive energies of 22 transition metals missed by 0.4 eV per atom on average, and a compound carries its elements' errors in proportion.", "The states at the Fermi level are averaged over about 0.1 eV.", "Our list of phases has no other structure of this formula, so none was compared.", "r²SCAN puts the magnetic metals Cr, Fe and Co too low in energy beside many of their compounds, so one that has been made can seem unstable, most of all where that element is among its competing phases. In our tests, the formation energies of CoSb, Co₂P, Zr₂Co, HfCo₂, FeGe, FeSi and Cr₃Si lay about 0.1 to 0.2 eV per atom above measured ones, but those of Pt's alloys with Cr or Fe (CrPt₃, FePt, FePt₃ and Fe₃Pt) lay about as far below.", "r²SCAN can give a metal moments that are too large, or that the real one lacks, and can choose the wrong order."], "structure": {"cell": {"a": 4.02, "c": 6.908}, "sites": [["Ca", "1a", 0, 0, 0], ["Co", "2d", "1/3", "2/3", 0.369], ["Zn", "1b", 0, 0, 0.5], ["Ge", "2d", "1/3", "2/3", 0.7157]], "relaxed_in": "r²SCAN", "before_relaxation": {"source": "a calculated one from the Alexandria database", "space_group": "P-3m1", "cell": {"a": 4.055, "c": 6.92}, "sites": [["Ca", "1a", 0, 0, 0], ["Co", "2d", "1/3", "2/3", 0.3724], ["Zn", "1b", 0, 0, 0.5], ["Ge", "2d", "1/3", "2/3", 0.7199]]}}, "values": {"formation_energy_eV_per_atom": -0.3, "energy_above_hull_meV_per_atom": 49, "cohesive_energy_eV_per_atom": 3.76, "band_gap_eV": 0.0, "states_at_fermi_level_per_eV_per_atom": 0.36, "unenhanced_sommerfeld_coefficient_mJ_per_K2_per_mol_of_atoms": 0.85, "density_g_per_cm3": 6.33, "volume_Å3_per_atom": 16.12, "magnetic_order": "ferromagnetic", "kind_of_order_is_decided_in_this_method": true, "net_moment_μB_per_formula_unit": 1.31, "dimensions_of_bonding": 3, "is_polar": false, "nearest_neighbours_Å": {"Co–Ge": 2.39, "Co–Zn": 2.49, "Ca–Ge": 3.04}, "neighbours": {"Ca": "6 Ge at 3.04 Å, 6 Co at 3.45 Å and 2 Zn at 3.45 Å", "Co": "4 Ge (3 at 2.39 and 1 at 2.40 Å), 3 Zn at 2.49 Å, 3 Co at 2.94 Å and 3 Ca at 3.45 Å", "Zn": "6 Co at 2.49 Å and 6 Ge at 2.76 Å", "Ge": "4 Co (3 at 2.39 and 1 at 2.40 Å), 3 Zn at 2.76 Å and 3 Ca at 3.04 Å"}, "shortest_distances_of_other_pairs_Å": {"Ge–Ge": 3.78}, "lowest_mixture_of_other_formulas": [{"formula": "CaCo2Ge2", "space_group": "I4/mmm", "share_of_atoms": 0.5, "formation_energy_eV_per_atom": -0.398, "structure_is_from": "the Materials Project"}, {"formula": "CaZnGe", "space_group": "P6_3/mmc", "share_of_atoms": 0.2, "formation_energy_eV_per_atom": -0.624, "structure_is_from": "the Materials Project"}, {"formula": "Co2Zn3", "space_group": "P4_132", "share_of_atoms": 0.167, "formation_energy_eV_per_atom": -0.069, "structure_is_from": "our own calculations"}, {"formula": "CoGe", "space_group": "Pnma", "share_of_atoms": 0.133, "formation_energy_eV_per_atom": -0.104, "structure_is_by_analogy": true}], "energy_above_that_mixture_meV_per_atom": 49}, "notes_on_the_results": {"notes": ["The formation energy is relative to fcc Ca, ferromagnetic fcc Co (lower in r²SCAN than its usual form), hcp Zn and diamond Ge."]}, "run_times": {"relaxation_and_ground_state": ["The learned potential PET-OMat, first guess at the structure, which DFT may not use (6 atoms): 12 s on 4 vCPUs (AMD EPYC).", "r²SCAN single point, 12 runs: from 9 s (6 atoms, 144 k-points, spin-polarised) to 60 s (6 atoms, 1,152 k-points, spin-polarised) on 4 vCPUs (Intel Xeon), summing to 4.1 min.", "r²SCAN single point, 7 runs (spin-polarised): from 8 s (12 atoms, 250 k-points, light settings) to 2.1 min (24 atoms, 288 k-points) on 16 vCPUs, summing to 3.7 min.", "r²SCAN relaxation, 5 runs (spin-polarised): from 10 s (6 atoms, 1,029 k-points, 4 steps) to 51 s (24 atoms, 120 k-points, 5 steps) on 16 vCPUs, summing to 1.9 min.", "r²SCAN single point with band energies (6 atoms, 1,152 k-points, bands at 274 k-points, spin-polarised): 23 s on 16 vCPUs (Intel Xeon).", "Together these used 1.9 vCPU-hours."]}}